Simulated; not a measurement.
{"series": "The intrinsic stacking fault on (1 1 1) in zinc-blende AlAs, by free carriers", "what_changes": "the free carriers", "about": "These values are gathered from the members' own records, and the series may have further members that aren't given here. A pair of members is compared in the methods that have both. The methods disagree on it if two put it in opposite orders, each by more than any stated margin, and it's otherwise too close to tell if one is within that margin. Signs are counted likewise. A percentage is null where the mean size is within the margin. Agreement between methods doesn't show that they're right.", "quantities": [{"quantity": "the fault's energy, in mJ/m²", "methods_and_checks": [{"for": ["10×10²⁰ free electrons per cm³", "2×10²⁰ free electrons per cm³", "2×10²⁰ free holes per cm³", "10×10²⁰ free holes per cm³"], "about": "r²SCAN relaxed a member in the DFT code, with plane waves and PAW, and any other functional is a single point on that structure, scaled to its own volume but for HSE06 and TASK. The carriers have a uniform background of opposite charge in place of dopants, in the neutral crystal's lattice. The smearing weakens their binding, and a deep level can draw only on the carriers of this short cell. Against measured intrinsic, I2 and single Shockley faults in 20 semiconductors, the median error was 10% (6 mJ/m²) in r²SCAN, 11% in HSE06, 18% in PBEsol and 29% in LDA. r²SCAN missed by a factor of 1.7 to 4.6 in ZnO, where it was low, and in GaN, InN, BeO, ZnS and ZnSe, where it was high. Other stackings' energies weren't checked. The effect of strain or of carriers hasn't been checked against measurements."}, {"for": ["none"], "about": "r²SCAN relaxed a member in the DFT code, with plane waves and PAW, and any other functional is a single point on that structure, scaled to its own volume but for HSE06 and TASK. Against measured intrinsic, I2 and single Shockley faults in 20 semiconductors, the median error was 10% (6 mJ/m²) in r²SCAN, 11% in HSE06, 18% in PBEsol and 29% in LDA. r²SCAN missed by a factor of 1.7 to 4.6 in ZnO, where it was low, and in GaN, InN, BeO, ZnS and ZnSe, where it was high. Other stackings' energies weren't checked."}], "members": [{"member": "10×10²⁰ free electrons per cm³", "r2SCAN": 53.9, "HSE06": 51.7, "PBEsol": 44.2, "LDA": 46.6}, {"member": "2×10²⁰ free electrons per cm³", "r2SCAN": 32.5, "HSE06": 28.9, "PBEsol": 23.7, "LDA": 25.2}, {"member": "none", "r2SCAN": 27.1, "HSE06": 23.5, "PBEsol": 18.4, "LDA": 19.7}, {"member": "2×10²⁰ free holes per cm³", "r2SCAN": 25.8, "HSE06": 21.6, "PBEsol": 17.2, "LDA": 18.5}, {"member": "10×10²⁰ free holes per cm³", "note": "In HSE06 the DFT code warned of excitonic_instability. That is a numerical caution on a cell with little or no gap, and not a finding.", "r2SCAN": 22.8, "HSE06": 18.3, "PBEsol": 14.6, "LDA": 15.8}], "agreement": {"margin": 2.0, "all methods": {"on_each_member's_sign": {"agree": 5, "disagree": 0}, "on_each_pair's_order": {"agree": 9, "disagree": 0, "too_close_to_tell": 1}}, "HSE06 against r2SCAN": {"on_each_member's_sign": {"agree": 5, "disagree": 0}, "on_each_pair's_order": {"agree": 9, "disagree": 0, "too_close_to_tell": 1}, "mean_difference": -3.62, "mean_absolute_difference_as_percent_of_the_mean_size": 11.2, "mean_absolute_difference_in_changes_between_members_as_percent_of_their_mean_size": 7.5}, "PBEsol against r2SCAN": {"on_each_member's_sign": {"agree": 5, "disagree": 0}, "on_each_pair's_order": {"agree": 9, "disagree": 0, "too_close_to_tell": 1}, "mean_difference": -8.8, "mean_absolute_difference_as_percent_of_the_mean_size": 27.1, "mean_absolute_difference_in_changes_between_members_as_percent_of_their_mean_size": 4.6}, "LDA against r2SCAN": {"on_each_member's_sign": {"agree": 5, "disagree": 0}, "on_each_pair's_order": {"agree": 9, "disagree": 0, "too_close_to_tell": 1}, "mean_difference": -7.26, "mean_absolute_difference_as_percent_of_the_mean_size": 22.4, "mean_absolute_difference_in_changes_between_members_as_percent_of_their_mean_size": 1.2}}}]}